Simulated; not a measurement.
{"formula": "C14H24Br3CoN4", "space_group": "P-1", "property": "effective masses", "method": {"name": "r²SCAN+rVV10 without spin–orbit coupling or phonons, as the bare bands' conductivity masses, averaged over each edge's carriers at 300 K", "program": "The DFT code and BoltzTraP2 26.3.1", "known_error": "We have no test on crystals of molecules or on bands as narrow as its electrons', whose masses depend strongly on the functional, and whose real carriers often hop as small polarons."}, "notes": ["A carrier's mass is the harmonic mean over directions.", "The distance to the next band is the least at one k-point, among the states within 0.1 eV of the edge.", "A density-of-states mass gives the effective density of states at 300 K, and can lie under the conductivity mass where a band isn't parabolic.", "Coordinates of k are in the reciprocal axes of the conventional cell."], "caution": "The crystal's structure or ground state is in some doubt; see the notes after the results.", "structure": {"cell": {"a": 7.298, "b": 7.419, "c": 8.063, "alpha": 83.3, "beta": 83.36, "gamma": 87.25}, "sites": [["N", "2i", 0.0677, 0.8186, 0.8517], ["N", "2i", 0.1852, 0.9412, 0.1487], ["H", "2i", 0.0263, 0.7326, 0.4908], ["H", "2i", 0.0582, 0.5551, 0.6527], ["H", "2i", 0.1673, 0.3708, 0.3979], ["H", "2i", 0.1711, 0.5626, 0.9352], ["H", "2i", 0.2269, 0.0351, 0.524], ["H", "2i", 0.2365, 0.6652, 0.1995], ["H", "2i", 0.2813, 0.6568, 0.7411], ["H", "2i", 0.3922, 0.9017, 0.4079], ["H", "2i", 0.3974, 0.1447, 0.3875], ["H", "2i", 0.4261, 0.8845, 0.8882], ["H", "2i", 0.43, 0.7964, 0.2032], ["H", "2i", 0.4878, 0.6572, 0.9527], ["Co", "1a", 0, 0, 0], ["C", "2i", 0.029, 0.3273, 0.3836], ["C", "2i", 0.0413, 0.19, 0.2624], ["C", "2i", 0.1855, 0.0451, 0.2666], ["C", "2i", 0.2234, 0.6894, 0.8659], ["C", "2i", 0.3086, 0.0272, 0.4021], ["C", "2i", 0.3106, 0.7841, 0.1366], ["C", "2i", 0.3731, 0.7576, 0.9551], ["Br", "1h", 0.5, 0.5, 0.5], ["Br", "2i", 0.1929, 0.2119, 0.8228]], "relaxed_in": "r²SCAN+rVV10", "starting_structure": "a measured one from the Crystallography Open Database"}, "values": {"electron_mass_mₑ": 4.9, "electron_masses_by_direction_mₑ": {"at 7° from the normal to the bc plane": 3.9, "at 14° from c": 4.9, "at 12° from the normal to the ac plane": 6.6}, "electron_density_of_states_mass_mₑ": 3.6, "effective_density_of_conduction_states_at_300_K_per_cm3": 1.7e+20, "conduction_bottom_at": "zone-boundary point k = (0, 0.5, 0)", "distance_to_the_next_conduction_band_eV": 0.08, "hole_mass_mₑ": 2.0, "hole_masses_by_direction_mₑ": {"at 4° from [11−1]": 0.75, "at 19° from [101]": 7.9, "at 7° from [1−10]": 27}, "hole_density_of_states_mass_mₑ": 3.8, "effective_density_of_valence_states_at_300_K_per_cm3": 1.9e+20, "valence_top_at": "zone-boundary point k = (0, 0.5, 0.5)", "distance_to_the_next_valence_band_eV": 0.08}, "ground_state": {"method": "r²SCAN+rVV10", "program": "dft", "energy_above_hull_meV_per_atom": 146, "magnetic_order": "none"}, "notes_on_the_results": {"notes": ["The remaining notes are on the crystal's structure and ground state.", "In our tests on crystals of molecules, so narrow a gap in r²SCAN+rVV10 was typically 40 to 50% narrower than HSE06's."]}, "run_times": {"this_property": ["r²SCAN+rVV10 single point with band energies, 5 runs (46 atoms, 24 k-points): from 18 s (bands at 68 k-points) to 35 s (bands at 309 k-points) on 16 vCPUs, summing to 2.2 min.", "BoltzTraP2, band interpolation and Boltzmann transport (46 atoms, 7 bands, 603 irreducible k-points): 7 s on 4 vCPUs (AMD EPYC).", "Together these used 35 vCPU-minutes."]}}